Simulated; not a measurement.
{"formula": "La4GaTe2Se", "space_group": "P2/m", "property": "electric field gradients and quadrupole couplings", "method": {"name": "r²SCAN+rVV10", "program": "dft", "known_error": "In our tests on 74 crystals, 83 quadrupole couplings of various elements lay typically 10% from the measured ones, and within 25% four times in five, though small ones can be far off."}, "notes": ["The gradients are for atoms at rest. Vzz is the tensor's principal value of largest size. A coupling is the size of eQVzz/h, for the isotope's tabulated quadrupole moment Q (Stone, IAEA, INDC(NDS)-0833, 2021). A site's number counts its element's sites in the structure's order.", "Spin–orbit coupling is left out, which can move the gradients at and beside Te. In our tests it moved some heavy elements' by next to nothing, and Bi's in Bi₂Se₃ by over half."], "caution": "Some of these results are doubtful; see the notes after them.", "values": {"sites": {"La1": {"Vzz_1e21_V_per_m2": -5.2, "asymmetry": 0.07, "isotope": "139La", "quadrupole_coupling_size_MHz": 25.9, "highest_NQR_line_MHz": 5.54}, "La2": {"Vzz_1e21_V_per_m2": 4.95, "asymmetry": 0.21, "isotope": "139La", "quadrupole_coupling_size_MHz": 24.7, "highest_NQR_line_MHz": 5.26}, "Ga": {"Vzz_1e21_V_per_m2": 1.34, "asymmetry": 0.6, "Vzz_axis": "along b", "isotope": "69Ga", "quadrupole_coupling_size_MHz": 5.53, "highest_NQR_line_MHz": 2.93}, "Te1": {"Vzz_1e21_V_per_m2": -3.29, "asymmetry": 0.72}, "Te2": {"Vzz_1e21_V_per_m2": 4.21, "asymmetry": 0.81}, "Se": {"Vzz_1e21_V_per_m2": -2.09, "asymmetry": 0.01}}}, "structure": {"cell": {"a": 7.722, "b": 4.44, "c": 7.857, "beta": 108.99}, "sites": [["La", "2m", 0.2515, 0, 0.7714], ["La", "2n", 0.24, 0.5, 0.2303], ["Ga", "1a", 0, 0, 0], ["Te", "1f", 0, 0.5, 0.5], ["Te", "1g", 0.5, 0, 0.5], ["Se", "1e", 0.5, 0.5, 0]], "relaxed_in": "r²SCAN+rVV10", "starting_structure": "a calculated one from the Alexandria database"}, "ground_state": {"method": "r²SCAN+rVV10", "program": "dft", "energy_above_hull_meV_per_atom": 19, "magnetic_order": "none"}, "notes_on_the_results": {"notes": ["At Ga, a coarser mesh of k-points changes the gradient by 6%.", "By Löwdin's projections, Ga's p orbital along the axis of Vzz holds 0.82 electrons, and the two across it 0.88 each on average. These counts move charge from anions to cations, so they compare only between sites with like neighbours, and to about 0.03 electron. In our tests an imbalance of under 0.2 electron followed the gradient poorly.", "At La1, La2, Te1, Te2 and Se, a coarser mesh of k-points may change the gradient by up to a quarter, or by 0.04 × 10²¹ V/m² where it is small.", "Where the asymmetry is near 1, Vzz's sign and axis say little."]}, "run_times": {"this_property": ["r²SCAN+rVV10 single point with electric field gradients, 2 runs (8 atoms): 23 s (686 k-points) and 44 s (1,620 k-points) on 16 vCPUs (AMD EPYC).", "r²SCAN+rVV10 single point (8 atoms, 336 k-points): 19 s on 16 vCPUs (AMD EPYC).", "Together these used 23 vCPU-minutes."]}}